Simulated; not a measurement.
{"formula": "La6CoIrAu2", "space_group": "P2_1/c", "property": "plasma frequency and Fermi velocity", "method": {"name": "r²SCAN", "program": "The DFT code and BoltzTraP2 26.3.1", "known_error": "In our tests on 28 metals, its plasma frequencies missed the measured ones by 13% in the median and were mostly too high, most of all in the magnets Fe and FeSn, at 1.7 and 2.6 times the measured."}, "notes": ["BoltzTraP2 interpolated the bands from 1962 irreducible k-points. The sums over the Fermi surface are at 300 K, without spin–orbit coupling. The plasma frequency is Drude's, unscreened. All electrons are taken to have one mean free path λ, which isn't calculated. Correlations that make electrons heavier are left out.", "The remaining notes are on the crystal's structure and ground state.", "r²SCAN puts the magnetic metals Cr, Fe and Co too low in energy beside many of their compounds, so one that has been made can seem unstable, most of all where that element is among its competing phases."], "structure": {"cell": {"a": 7.136, "b": 7.762, "c": 12.814, "beta": 122.41}, "sites": [["La", "4e", 0.1147, 0.1915, 0.4342], ["La", "4e", 0.2422, 0.6783, 0.4347], ["La", "4e", 0.3851, 0.0327, 0.2496], ["Co", "2a", 0, 0, 0], ["Ir", "2d", 0.5, 0, 0.5], ["Au", "4e", 0.1966, 0.1023, 0.7433]], "relaxed_in": "r²SCAN", "starting_structure": "a calculated one from the Alexandria database"}, "values": {"plasma_frequency_eV": 1.88, "rms_fermi_velocity_1e5_m_per_s": 1.97, "resistivity_times_mean_free_path_1e-16_ohm_m2": 30.0, "lowest_plasma_frequency_eV": 1.78, "highest_plasma_frequency_eV": 1.97, "resistivity_times_mean_free_path_along_best_axis_1e-16_ohm_m2": 27.7, "resistivity_times_mean_free_path_along_worst_axis_1e-16_ohm_m2": 32.3}, "ground_state": {"method": "r²SCAN", "program": "dft", "energy_above_hull_meV_per_atom": 65, "magnetic_order": "none"}, "notes_on_the_results": {"notes": ["The plasma frequency is 1.97 eV at 13° from [10−1], 1.87 along b and 1.78 at 23° from [101], with a root mean square of 1.88. On their own k-mesh, these sums have 1.04 states per eV and atom at the Fermi level.", "The resistivity times λ is 27.7 × 10⁻¹⁶ Ω m² at 10° from [10−1], 30.4 along b and 32.3 at 27° from [101], with a harmonic mean of 30.0."]}, "run_times": {"this_property": ["r²SCAN single point with band energies, 11 runs (20 atoms, 72 k-points): from 25 s (bands at 44 k-points) to 4.7 min (bands at 654 k-points) on 16 vCPUs, summing to 29 min.", "BoltzTraP2, band interpolation and Boltzmann transport, 5 runs (20 atoms, 14 bands): from 3 s (44 irreducible k-points) to 17 s (1,962 irreducible k-points) on 4 vCPUs (Intel Xeon), summing to 30 s.", "Together these used 7.8 vCPU-hours."]}}